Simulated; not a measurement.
{"formula": "NdYNBr3", "space_group": "C2/m", "property": "band gap", "method": {"name": "HSE06, without phonons or spin–orbit coupling", "program": "our DFT code", "known_error": "In our tests on six semiconductors with 4f electrons in the core, HSE06's gap was narrower than the measured one, mostly an edge of absorption, by 0.35 eV on average and by up to 0.6."}, "notes": ["Real 4f levels can lie within the gap, and absorb light below it.", "Coordinates of k are in the reciprocal axes of the conventional cell.", "The remaining notes are on the crystal's structure and ground state.", "Nd is calculated as trivalent, with its 4f electrons held in the core, so their moment and levels are left out. Its PAW file is pslibrary's, regenerated with an added f projector that was set by agreement with VASP."], "values": {"band_gap_eV": 2.79, "gap_type": "indirect", "valence_top_at": "zone-boundary point k = (0.5, 0.5, 0)", "conduction_bottom_at": "zone-boundary point k = (1, 0, 0)", "least_direct_gap_eV": 3.39, "least_direct_gap_at": "Γ"}, "structure": {"cell": {"a": 16.882, "b": 3.953, "c": 11.152, "beta": 120.4}, "sites": [["Nd", "4i", 0.1348, 0, 0.2875], ["Y", "4i", 0.4189, 0, 0.0436], ["N", "4i", 0.4287, 0, 0.8506], ["Br", "4i", 0.0538, 0, 0.7477], ["Br", "4i", 0.2235, 0, 0.1126], ["Br", "4i", 0.3411, 0, 0.4837]], "relaxed_in": "r²SCAN+rVV10", "starting_structure": "a calculated one from the Open Quantum Materials Database"}, "ground_state": {"method": "r²SCAN+rVV10", "program": "our DFT code", "energy_above_hull_meV_per_atom": 14, "band_gap_eV": 2.09, "magnetic_order_without_4f_moments": "none"}, "run_times": {"this_property": ["Our DFT code, HSE06 single point with band energies (12 atoms, 36 k-points, bands at 3 k-points): 94 s on 16 vCPUs (Intel Xeon)."]}}